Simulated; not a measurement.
{"material": "amorphous SiO₂/largely crystalline HfO₂ with an oxide layer of 75% Zr and 25% Al", "family": "dipole layers between amorphous silica and largely crystalline hafnia", "design": {"dopant": "Zr", "codopant": "Al", "share": 25}, "added_cations_1e14_per_cm2": {"Al": 1.81, "Zr": 5.44}, "method": "Learned potentials made this structure. NEP89 quenched the two films, and PET-MAD relaxed them, and then, with every mass set to 25 u, melted the middle of the stack at 5000 K, held it at 3200 K for 4.5 ps, cooled it to 1400 K in 9 ps and then to 100 K, and relaxed it. r²SCAN at 500 eV (PAW, Γ point, dipole correction) then relaxed it for up to 12 steps, towards 0.12 eV/Å. Atoms tagged 0 stayed where the potentials put them, and those tagged 2 moved as one body. The undoped stacks' and crystalline oxides' values were calculated beforehand in the DFT code, with the same PAW files. A threshold shift is the vacuum step of a blank, which is the same stack with a layer of HfO₂, less this stack's.", "check_against_measurements": "This method missed its check: for six elements, differences between mean shifts were 0.32 V off, where 0.25 was allowed and predicting no change gives 0.44. That supports a large change's direction, and not its size. The other quantities are unchecked. Measured with Al alone, in other stacks: +40 mV for each 10¹⁴/cm² (Suarez-Segovia et al., IEEE Electron Device Letters), and +0.12 V for 0.56 nm of its oxide (Zheng et al., IEEE Transactions on Electron Devices, 2022). No measured shift was compared for Zr.", "limits": "There is no silicon channel, gate metal or fixed charge, and the layer was put at the interface by hand. The potentials have no explicit long-range electrostatics. PET-MAD's energies favour large dipoles more than r²SCAN's do, so it probably exaggerates differences between layers. The slab's free faces can set its gap. The melt's height is fixed by an assumed volume for each oxide, which the added thickness mostly repeats.", "note": "This is one small glass. Its step scatters from glass to glass by 0.6 to 1.2 V, depending on the layer, so only the mean of many is a prediction. A state's shares are as the DFT code divides it among the atoms, and another division would give other shares.", "zero_of_the_shifts": "The blank only adds HfO₂ to HfO₂, which should shift nothing, yet its vacuum step lies 0.26 ± 0.05 V from that of the stack with no layer, for an unknown cause. So the zero of these shifts is unsure by about that much, and those from the blank were mostly more negative than the measured ones. This layer's mean shift is negative from the blank and positive from the stack with no layer, so the calculation doesn't show which way it moves a threshold.", "threshold_shift_of_all_cells_V": {"mean": -0.049, "standard_error": 0.066, "cells": 128, "mean_from_the_stack_with_no_layer": 0.216}, "r2SCAN": {"vacuum_step_hafnia_less_silica_eV": -1.5, "slab_gap_eV": 4.452, "highest_filled_state_shares": {"O": 0.95, "Si": 0.0, "Hf": 0.05, "Zr": 0.0, "Al": 0.0}, "lowest_empty_state_shares": {"O": 0.38, "Si": 0.0, "Hf": 0.23, "Zr": 0.39, "Al": 0.0}, "threshold_shift_V": 0.072, "largest_force_left_eV_per_angstrom": 0.12, "dopants": {"Al": {"effective_coordination_number": 4.44, "oxygen_bond_angstrom": 1.783, "share_of_its_oxygens_on_Si": 0.11, "share_of_its_oxygens_on_Hf": 0.67}, "Zr": {"effective_coordination_number": 5.17, "oxygen_bond_angstrom": 2.082, "share_of_its_oxygens_on_Si": 0.38, "share_of_its_oxygens_on_Hf": 0.62}}, "Si_O_Si_bridges": 43, "oxygens_on_one_Si": 10, "O_O_bonds": 0}, "structure_from_the_learned_potentials": {"cell_angstrom": [10.5, 10.5, 29.0], "elements": "O Si Si Si O O O Si O O O Si Si O Si O Si Si Si O Si O O Si O O O Si Si O O O O O Si O O Si O O Si O O O O Si O O Si O O O O Si O Si O O O Si Si O O Si O O O O O O O O O O O O O O O Hf O O O Hf O O O Hf O O Hf O Hf O O O O Hf O O O Hf O O Hf O O Hf Hf Hf O O O Hf O Hf O O O O O Hf Hf Hf Hf O O O Hf Hf O O Hf O O O Hf Hf Hf O Hf O O O O Zr Zr Zr Al Zr O O O O O O O O O O Zr O Al Zr O O O", "tags": "00111100000110111001000110100110001110100111110011010100111110001101111012212111111212121221211121122221122121122121221212122111122212221121222111111111111111111111111", "positions_angstrom": [[3.377, 3.662, 5.86], [4.443, 4.417, 6.843], [7.098, 6.547, 9.072], [1.609, 1.667, 13.874], [8.606, 1.486, 15.476], [3.822, 7.193, 12.217], [4.053, 10.207, 8.308], [3.452, 9.07, 7.305], [10.32, 10.194, 5.673], [0.429, 7.787, 6.956], [9.6, 4.135, 7.171], [3.555, 8.796, 11.905], [4.669, 10.474, 9.763], [0.727, 4.237, 5.216], [6.545, 4.894, 14.548], [4.529, 9.122, 10.659], [0.74, 7.946, 11.251], [1.226, 7.245, 8.305], [0.24, 4.218, 8.29], [2.898, 4.9, 13.015], [5.361, 7.169, 6.788], [0.87, 9.965, 8.128], [9.397, 2.346, 5.182], [8.19, 8.247, 11.378], [0.835, 1.18, 9.995], [4.699, 8.564, 6.401], [8.265, 1.894, 10.624], [9.644, 3.925, 5.584], [10.428, 0.563, 8.803], [1.955, 9.012, 11.68], [8.992, 10.428, 9.237], [4.219, 6.012, 6.721], [7.773, 5.666, 7.815], [6.551, 6.678, 5.796], [2.19, 1.708, 10.745], [5.12, 3.652, 10.885], [10.028, 3.766, 9.713], [0.819, 9.331, 6.628], [8.573, 9.696, 17.057], [2.749, 7.837, 8.143], [1.814, 3.294, 6.062], [8.124, 7.509, 9.89], [1.934, 1.711, 12.311], [2.836, 0.963, 14.6], [4.464, 6.436, 14.882], [2.786, 5.933, 11.827], [6.019, 4.172, 6.451], [0.948, 5.666, 8.401], [7.767, 0.427, 10.199], [6.213, 0.493, 9.646], [9.992, 1.498, 7.55], [9.775, 8.259, 11.836], [1.41, 1.772, 5.652], [3.828, 4.057, 9.943], [2.364, 9.515, 6.177], [7.235, 5.285, 6.306], [4.278, 9.317, 13.262], [2.499, 3.2, 10.253], [0.627, 7.88, 9.659], [9.071, 3.262, 10.969], [6.301, 4.68, 11.377], [4.112, 3.984, 8.368], [5.928, 7.349, 8.316], [10.37, 1.303, 5.968], [6.218, 5.802, 10.22], [9.812, 3.148, 12.39], [1.483, 3.366, 7.66], [7.738, 9.814, 11.358], [3.602, 0.954, 10.479], [7.845, 4.275, 11.274], [3.328, 5.54, 10.367], [8.346, 4.826, 5.189], [6.361, 8.755, 18.067], [3.454, 5.292, 22.0], [10.453, 0.041, 21.997], [8.673, 3.818, 19.753], [6.953, 7.819, 21.81], [8.809, 6.465, 20.099], [3.436, 6.684, 17.809], [3.445, 7.624, 19.694], [5.273, 6.693, 20.078], [3.435, 1.108, 18.423], [1.604, 8.819, 18.89], [10.454, 3.818, 23.386], [10.323, 0.669, 18.551], [8.702, 2.524, 23.757], [5.893, 1.334, 14.342], [1.704, 1.155, 22.28], [7.115, 0.985, 18.28], [5.203, 7.777, 23.765], [3.454, 3.817, 23.382], [1.741, 6.715, 15.176], [5.205, 1.154, 22.28], [8.601, 1.282, 20.187], [1.672, 6.639, 20.242], [5.265, 3.769, 18.953], [3.452, 2.566, 21.796], [5.206, 10.481, 18.405], [5.297, 1.413, 20.106], [1.707, 4.964, 23.817], [3.454, 0.039, 21.994], [8.704, 6.41, 22.297], [1.703, 2.524, 23.75], [0.122, 6.779, 17.809], [10.322, 2.383, 19.716], [8.704, 10.221, 23.814], [10.454, 5.294, 22.004], [7.484, 8.084, 16.298], [10.453, 9.074, 23.392], [1.315, 3.633, 16.682], [5.206, 1.082, 16.673], [5.204, 2.523, 23.752], [10.446, 2.569, 21.799], [8.996, 4.877, 17.969], [5.204, 4.963, 23.815], [10.481, 7.686, 19.629], [10.445, 7.821, 21.811], [8.701, 7.778, 23.772], [8.741, 8.958, 19.586], [6.952, 2.567, 21.797], [1.281, 1.744, 16.749], [8.703, 1.157, 22.282], [7.018, 2.678, 19.475], [5.206, 6.406, 22.293], [6.955, 3.816, 23.385], [3.353, 9.533, 16.824], [4.297, 9.328, 19.703], [5.966, 8.877, 15.212], [9.674, 10.161, 15.421], [3.454, 9.072, 23.389], [6.956, 5.292, 22.002], [1.705, 10.219, 23.811], [1.792, 0.146, 17.801], [5.203, 10.219, 23.812], [1.701, 7.778, 23.764], [8.706, 4.965, 23.818], [7.126, 7.564, 19.552], [3.582, 2.597, 19.672], [6.954, 9.072, 23.391], [7.587, 3.499, 17.548], [1.704, 6.407, 22.294], [6.955, 0.039, 21.997], [3.451, 7.817, 21.808], [0.271, 3.881, 18.459], [5.659, 4.161, 15.75], [1.771, 7.711, 16.797], [6.735, 2.204, 15.927], [4.352, 4.885, 17.37], [2.966, 5.6, 14.595], [9.598, 2.952, 14.379], [0.805, 9.459, 16.325], [7.67, 6.538, 17.764], [7.685, 3.74, 14.431], [0.143, 0.941, 14.062], [9.905, 4.242, 16.101], [5.978, 5.119, 12.966], [1.283, 6.519, 11.781], [3.023, 4.44, 15.913], [7.043, 6.385, 14.974], [1.185, 3.137, 14.515], [5.604, 7.538, 13.695], [8.787, 8.576, 14.831], [8.651, 0.014, 18.692], [4.532, 0.058, 15.016], [1.705, 1.752, 20.162], [7.14, 7.573, 12.381], [2.842, 3.878, 18.277]]}, "structure_after_r2SCAN": {"cell_angstrom": [10.5, 10.5, 29.0], "elements": "O Si Si Si O O O Si O O O Si Si O Si O Si Si Si O Si O O Si O O O Si Si O O O O O Si O O Si O O Si O O O O Si O O Si O O O O Si O Si O O O Si Si O O Si O O O O O O O O O O O O O O O Hf O O O Hf O O O Hf O O Hf O Hf O O O O Hf O O O Hf O O Hf O O Hf Hf Hf O O O Hf O Hf O O O O O Hf Hf Hf Hf O O O Hf Hf O O Hf O O O Hf Hf Hf O Hf O O O O Zr Zr Zr Al Zr O O O O O O O O O O Zr O Al Zr O O O", "tags": "00111100000110111001000110100110001110100111110011010100111110001101111012212111111212121221211121122221122121122121221212122111122212221121222111111111111111111111111", "positions_angstrom": [[3.377, 3.662, 5.86], [4.443, 4.417, 6.843], [7.104, 6.543, 9.063], [1.786, 1.467, 13.845], [8.75, 1.236, 15.362], [3.87, 7.064, 12.197], [4.053, 10.207, 8.308], [3.452, 9.07, 7.305], [10.32, 10.194, 5.673], [0.429, 7.787, 6.956], [9.6, 4.135, 7.171], [3.614, 8.669, 11.908], [4.694, 10.416, 9.761], [0.727, 4.237, 5.216], [6.71, 4.7, 14.467], [4.527, 9.058, 10.642], [0.791, 7.863, 11.274], [1.226, 7.245, 8.305], [0.24, 4.218, 8.29], [2.999, 4.721, 12.912], [5.361, 7.169, 6.788], [0.87, 9.965, 8.128], [9.397, 2.346, 5.182], [8.248, 8.18, 11.374], [0.854, 1.163, 9.99], [4.699, 8.564, 6.401], [8.294, 1.828, 10.619], [9.644, 3.925, 5.584], [10.428, 0.563, 8.803], [2.01, 8.906, 11.741], [9.014, 10.384, 9.228], [4.219, 6.012, 6.721], [7.773, 5.666, 7.815], [6.551, 6.678, 5.796], [2.234, 1.657, 10.715], [5.162, 3.601, 10.831], [10.06, 3.722, 9.7], [0.819, 9.331, 6.628], [8.818, 9.356, 16.997], [2.749, 7.837, 8.143], [1.814, 3.294, 6.062], [8.149, 7.497, 9.866], [2.021, 1.576, 12.278], [3.034, 0.777, 14.534], [4.593, 6.194, 14.816], [2.817, 5.828, 11.803], [6.019, 4.172, 6.451], [0.948, 5.666, 8.401], [7.799, 0.357, 10.208], [6.248, 0.395, 9.66], [9.992, 1.498, 7.55], [9.823, 8.171, 11.842], [1.41, 1.772, 5.652], [3.847, 4.021, 9.934], [2.364, 9.515, 6.177], [7.235, 5.285, 6.306], [4.396, 9.132, 13.25], [2.526, 3.161, 10.258], [0.67, 7.863, 9.683], [9.124, 3.185, 10.949], [6.365, 4.598, 11.317], [4.112, 3.984, 8.368], [5.928, 7.349, 8.316], [10.37, 1.303, 5.968], [6.258, 5.77, 10.213], [9.909, 3.032, 12.341], [1.483, 3.366, 7.66], [7.805, 9.75, 11.376], [3.658, 0.932, 10.451], [7.909, 4.212, 11.218], [3.34, 5.504, 10.321], [8.346, 4.826, 5.189], [6.592, 8.374, 17.975], [3.721, 4.873, 21.885], [10.72, -0.378, 21.882], [8.887, 3.399, 19.685], [7.22, 7.4, 21.695], [9.079, 6.042, 19.947], [3.655, 6.376, 17.7], [3.705, 7.268, 19.588], [5.524, 6.304, 19.946], [3.71, 0.786, 18.293], [1.84, 8.486, 18.796], [10.721, 3.399, 23.271], [10.542, 0.331, 18.396], [8.969, 2.106, 23.642], [6.011, 1.132, 14.205], [1.971, 0.736, 22.165], [7.354, 0.525, 18.311], [5.47, 7.358, 23.65], [3.721, 3.398, 23.268], [1.871, 6.36, 15.104], [5.472, 0.735, 22.165], [8.894, 0.88, 20.105], [1.942, 6.259, 20.126], [5.489, 3.389, 18.866], [3.719, 2.147, 21.681], [5.451, 10.124, 18.304], [5.519, 1.039, 20.021], [1.974, 4.546, 23.702], [3.721, -0.38, 21.879], [8.971, 5.991, 22.182], [1.97, 2.105, 23.635], [0.397, 6.453, 17.696], [10.572, 2.011, 19.604], [8.971, 9.802, 23.699], [10.722, 4.875, 21.889], [7.689, 7.81, 16.189], [10.72, 8.655, 23.277], [1.522, 3.376, 16.64], [5.515, 0.806, 16.607], [5.471, 2.104, 23.637], [10.713, 2.151, 21.684], [9.178, 4.505, 17.937], [5.471, 4.544, 23.7], [10.76, 7.301, 19.518], [10.712, 7.402, 21.696], [8.968, 7.359, 23.657], [9.002, 8.561, 19.503], [7.219, 2.148, 21.682], [1.552, 1.493, 16.723], [8.97, 0.738, 22.167], [7.236, 2.266, 19.384], [5.473, 5.987, 22.178], [7.222, 3.398, 23.27], [3.598, 9.261, 16.719], [4.537, 8.979, 19.602], [6.139, 8.652, 15.164], [9.872, 9.912, 15.379], [3.721, 8.654, 23.274], [7.223, 4.874, 21.887], [1.972, 9.801, 23.696], [2.033, -0.157, 17.718], [5.47, 9.8, 23.696], [1.968, 7.359, 23.649], [8.973, 4.546, 23.703], [7.391, 7.178, 19.42], [3.82, 2.238, 19.569], [7.221, 8.653, 23.276], [7.775, 3.115, 17.482], [1.971, 5.988, 22.179], [7.222, -0.38, 21.882], [3.718, 7.398, 21.693], [0.487, 3.574, 18.417], [5.856, 3.954, 15.679], [1.989, 7.409, 16.686], [6.903, 1.996, 15.748], [4.563, 4.574, 17.333], [3.134, 5.292, 14.537], [9.77, 2.737, 14.324], [1.049, 9.178, 16.214], [7.924, 6.205, 17.632], [7.85, 3.551, 14.331], [0.334, 0.733, 14.042], [10.07, 3.931, 16.074], [6.08, 4.967, 12.924], [1.317, 6.42, 11.784], [3.251, 4.132, 15.852], [7.199, 6.183, 14.889], [1.363, 2.936, 14.481], [5.686, 7.346, 13.657], [8.963, 8.384, 14.708], [8.906, -0.373, 18.64], [4.712, -0.161, 14.973], [1.951, 1.322, 20.025], [7.214, 7.457, 12.354], [3.056, 3.572, 18.228]]}, "run_times": ["melt and quench of 2 cells with the learned potential PET-MAD, 64 runs (167 atoms): 2,811 to 7,148 s each on 4 vCPUs (AMD EPYC, Intel Xeon).", "r²SCAN relaxation, 128 runs (167 atoms): 130 to 963 s each on 16 vCPUs (AMD EPYC, Intel Xeon).", "HSE06 single point, 4 runs (167 atoms): 444 to 1,041 s each on 16 vCPUs (AMD EPYC, Intel Xeon)."]}